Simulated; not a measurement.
{"formula": "Mg2HfO4", "space_group": "C2/m", "property": "point defect", "of": {"defect": "interstitial Mg"}, "method": {"name": "r²SCAN supercell at one k-point, searched from several starting structures in PBEsol, corrected for its size, and set against HSE06's band edges", "program": "VASP 6.6.1, with our DFT code for the band edges and the permittivity, and pydefect 0.10.1 for the correction"}, "notes": ["Charges from +2 to −2 were calculated, in a supercell of 63 atoms whose images lie 9.8 Å apart. There, at one mean-value k-point, away from Γ, VASP relaxed eleven defect structures with PBEsol, and then, with r²SCAN, the best at each charge that the defect held. A relaxation stops, often at its first step in the second functional, once it is predicted to gain under 4 meV more in the first or 8 meV in the second, and that gain is counted. One that runs out of steps may have up to 50 meV left. The size correction (after Kumagai and Oba) uses a static permittivity of 5.6 to 19.1 by axis.", "Only its likeliest places were calculated, so a lower one may have been missed. Only the nearest neighbours are listed, so longer bonds may be left out. HSE06 often makes so wide a gap too narrow, by a few tenths of an eV or, in the widest, by over 2 eV, so levels may lie further from one edge or both than is given, and one just inside the true gap may be missed. The edges' error also passes into the formation energies of charged states, and of those with a shallow or localised carrier.", "The remaining notes are on the crystal's structure and ground state.", "The gap in r²SCAN is typically 20 to 30% too narrow, by our tests."], "caution": "Some of these results are doubtful; see the notes after them.", "structure": {"cell": {"a": 10.979, "b": 3.302, "c": 5.133, "beta": 106.39}, "sites": [["Mg", "4i", 0.3538, 0, 0.4777], ["Hf", "2a", 0, 0, 0], ["O", "4i", 0.1628, 0, 0.3217], ["O", "4i", 0.4478, 0, 0.2057]], "relaxed_in": "r²SCAN", "starting_structure": "a calculated one from the Alexandria database"}, "values": {"host_band_gap_eV": 5.49, "stable_charges": [2, 1, 0], "transition_levels": [{"charges": "+2/+1", "above_valence_band_eV": 4.58, "below_conduction_band_eV": 0.9, "kind": "electron localised at the defect"}, {"charges": "+1/0", "above_valence_band_eV": null, "below_conduction_band_eV": null}], "formation_energy_with_fermi_level_at_valence_band_top_eV": {"+2": -7.29, "+1": -2.7, "0": 2.72}, "formation_energy_with_fermi_level_in_mid_gap_eV": -1.8, "growth_for_these_energies": {"favours_the_defect": "most", "chemical_potentials_from_elements_at_0_K_eV": {"Mg": -0.28}, "in_equilibrium_with": ["the phases into which the crystal would decompose, in its place", "solid HfO₂ from the Materials Project", "solid MgO from the Materials Project", "solid Hf₆O (structure by analogy)"]}, "opposite_growth": {"chemical_potentials_from_elements_at_0_K_eV": {"Mg": -4.85}, "in_equilibrium_with": ["the phases into which the crystal would decompose, in its place", "O₂ gas at 1000 K and 1 bar", "solid MgO from the Materials Project"], "adds_to_formation_energy_eV": 4.57}, "unpaired_electrons": {"+2": 0, "+1": 1, "0": 0}, "capture_of_a_carrier": {"charge_before": 1, "captures": "hole", "zero_phonon_line_eV": 4.58, "relaxation_energy_eV": 1.0, "mean_phonon_energy_meV": 70, "huang_rhys_factor": 14.4, "classical_barrier_to_nonradiative_capture_eV": 3.2, "emission_peak_if_radiative_eV": 3.58, "emission_width_at_300_K_eV": 0.67}}, "ground_state": {"method": "r²SCAN", "program": "our DFT code", "energy_above_hull_meV_per_atom": 90, "magnetic_order": "none"}, "notes_on_the_results": {"notes": ["Aligned by the mean electrostatic potential, HSE06's valence-band top lies 0.76 eV below r²SCAN's, and its conduction-band bottom 0.26 eV above r²SCAN's, whose gap is 4.46 eV with the supercell's settings. These values leave out spin–orbit coupling, which hardly changes the ground state's gap. Unless it is said below, a deep level stays put while those edges move, so its depth changes by that edge's shift.", "At the level (+2/+1) the electron is localised on a single Hf (one with 6 O neighbours). Its energy is taken from the orbital that it fills, in the distorted cell with that orbital empty, since r²SCAN would spread it out, and moves with the conduction-band bottom from r²SCAN to HSE06. The level (+1/0) isn't settled, since if the localised electron comes out too deep, it comes out too near the conduction band. The crossing (+2/0) doesn't depend on that, and lies 5.00 eV above the valence-band top.", "At a charge of +2, it has 6 O at 2.03 to 2.42 Å. At a charge of 0, it has 4 O at 1.96 to 2.28 Å. At a charge of +1 the defect has the localised electron. 63% of its orbital is on one Hf, with 16% in all on two more Hf nearby. The first Hf's 6 bonds to O, of 2.03 to 2.21 Å, lengthen by between 0.00 and 0.10 Å.", "These energies put the crystal 90 meV per atom above its competing phases of other formulas, so it is taken as level with them, which narrows the chemical potentials' range or fixes them. From its element at 0 K, whatever else that would form, it costs 0.27 eV less.", "At a charge of +1 the defect can capture a hole from the valence-band top, which frees 4.58 eV. The atoms then move, by 1.5 amu^½ Å in mass-weighted distance, and give 1.00 eV to phonons, so the emission peaks at 3.58 eV. Of that relaxation, 0.49 eV is the correction for the cell's size, mostly for the ions' polarisation beyond it. The motion and its forces are only those within the cell. By the forces that set off that motion, the phonons' mean energy is 70 meV, and so the Huang–Rhys factor is 14. That makes the band 0.62 eV wide at half its height in the cold, and 0.67 eV at 300 K. The two states' parabolas cross 3.2 eV up, which is the classical barrier to capture without light. Any error in HSE06's gap passes into these energies. Stiff modes rule the phonons' mean energy, so the Huang–Rhys factor is a lower bound. The hole is taken from its band's edge, though by this method it first traps itself in this crystal, by 0.77 eV, which would lower the zero-phonon line by as much. In our tests in GaN, this method's emission peaks were 0.15 to 0.9 eV too low.", "By this method an electron also traps itself in the perfect crystal, by 0.19 eV, so no more than the rest of its depth binds it to the defect.", "These numbers aren't settled, and are only for information. Counted from the valence-band top, the runs put the level (+1/0) at 5.42 eV.", "With the Fermi level at the valence-band top, the formation energy is 16.33 eV at a charge of −2. By these runs that charge is never stable, and in a larger cell the defect may not keep it.", "O₂ is taken as no richer than at 1000 K and 1 bar, and all else is at 0 K. With the Fermi level less than 3.64 eV above the valence-band top its energy is below zero, so it would form until it had pushed the Fermi level back. No growth is in equilibrium with so unstable a crystal. Its own atoms' chemical potentials are on average 0.09 eV higher than those that are used, and one element's may be many times that, which would shift the formation energies, but not the levels."], "on_the_method": {"known_error": "This sort of defect wasn't checked systematically, but donors' levels deeper than 0.1 eV were 0.4 eV from measured ones on average, and anion vacancies' 0.6 eV; formation energies were 0.5 eV off for Schottky and Frenkel pairs, nearly all in halides, and a like calculation of neutral oxygen vacancies was 0.8 eV off."}}, "run_times": {"this_property": ["Our DFT code, r²SCAN single point (7 atoms, 120 k-points): 6 s on 4 vCPUs (AMD EPYC).", "Our DFT code, HSE06 single point with band energies (7 atoms, 72 k-points, bands at 1 k-point): 24 s on 16 vCPUs (AMD EPYC).", "Our DFT code, r²SCAN single point with band energies (7 atoms, 225 k-points, bands at 4 k-points): 8 s on 4 vCPUs (AMD EPYC).", "Our DFT code, r²SCAN DFPT Γ-point phonons, permittivity and Born charges with their ground state (7 atoms, 120 k-points, further k-points of its own for the field's response): 14 s on 16 vCPUs (AMD EPYC).", "pydefect, finite-size charge corrections, 21 runs: 2 to 5 s each on 4 vCPUs (AMD EPYC), summing to 65 s.", "Its runs, timed or not, include those on the perfect crystal, and any on an element, but not those behind its hull of competing phases."]}}